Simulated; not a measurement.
{"material": "amorphous SiO₂/largely crystalline HfO₂ with an oxide layer of Th, at 10.9×10¹⁴ cations/cm²", "family": "thinner and thicker dipole layers between amorphous silica and largely crystalline hafnia", "design": {"dopant": "Th", "codopant": null, "share": 50, "cations": 12}, "added_cations_1e14_per_cm2": {"Th": 10.88}, "method": "Learned potentials made this structure. NEP89 quenched the two films, and PET-MAD relaxed them, and then, with every mass set to 25 u, melted the middle of the stack at 5000 K, held it at 3200 K for 4.5 ps, cooled it to 1400 K in 9 ps and then to 100 K, and relaxed it. r²SCAN at 500 eV (PAW, Γ point, dipole correction) then relaxed it for up to 12 steps, towards 0.12 eV/Å. Atoms tagged 0 stayed where the potentials put them, and those tagged 2 moved as one body. The undoped stacks' and crystalline oxides' values were calculated beforehand in the DFT code, with the same PAW files. A threshold shift is the vacuum step of a blank, which is the same stack with a layer of HfO₂, less this stack's. The blank's layer has as many cations as this one. What HSE06 adds to the blank is taken from a blank with eight. No cell was tested for whether bonds still join the silica to the hafnia.", "check_against_measurements": "At this dose the method failed its check. With La, Al and Y, mean shifts from the blank were 0.37 V off, where predicting no shift gives 0.29, though the three came out in the measured order. From the stack with no layer, which wasn't the check's zero, they were 0.20 V off. The measured values were interpolated or scaled from other doses, and the other elements and quantities are unchecked at this one. No measured shift was compared for Th.", "limits": "There is no silicon channel, gate metal or fixed charge, and the layer was put at the interface by hand. The potentials have no explicit long-range electrostatics. PET-MAD's energies favour large dipoles more than r²SCAN's do, so it probably exaggerates differences between layers. The slab's free faces can set its gap. The melt's height is fixed by an assumed volume for each oxide, which the added thickness mostly repeats.", "note": "This is one small glass. Its step scatters from glass to glass by 0.6 to 1.2 V, depending on the layer, so only the mean of many is a prediction. A state's shares are as the DFT code divides it among the atoms, and another division would give other shares.", "zero_of_the_shifts": "The blank only adds HfO₂ to HfO₂, which should shift nothing, yet its vacuum step lies 0.41 ± 0.05 V from that of the stack with no layer, for an unknown cause. So the zero of these shifts is unsure by about that much, and those from the blank were mostly more negative than the measured ones.", "threshold_shift_of_all_cells_V": {"mean": -0.515, "standard_error": 0.069, "cells": 127, "mean_from_the_stack_with_no_layer": -0.105}, "r2SCAN": {"vacuum_step_hafnia_less_silica_eV": -0.61, "slab_gap_eV": 4.321, "highest_filled_state_shares": {"Si": 0.0, "O": 0.94, "Hf": 0.02, "Th": 0.04}, "lowest_empty_state_shares": {"Si": 0.0, "O": 0.4, "Hf": 0.6, "Th": 0.0}, "threshold_shift_V": -0.844, "largest_force_left_eV_per_angstrom": 0.095, "dopants": {"Th": {"effective_coordination_number": 5.48, "oxygen_bond_angstrom": 2.329, "share_of_its_oxygens_on_Si": 0.34, "share_of_its_oxygens_on_Hf": 0.41}}, "Si_O_Si_bridges": 42, "oxygens_on_one_Si": 12, "O_O_bonds": 0}, "structure_from_the_learned_potentials": {"cell_angstrom": [10.5, 10.5, 31.0], "elements": "Si O Si O O O O O O Si O O Si O O O Si O O O Si O O O Si O O O O O Si O Si Si Si Si Si Si O O O O O Si Si O O O Si O O Si O Si Si O O Si O Si O O O O Si O O O O O Si O O O O Hf O O O O Hf O O Hf O Hf Hf O O O O O Hf O Hf O Hf O Hf Hf Hf O Hf O Hf O Hf O Hf O O Hf O O Hf O Hf O O O O O O Hf Hf Hf Hf O O O O Hf O O O O O O O O O Hf O O O Th O O O Th O O O O O Th Th Th O O Th Th Th O Th O O O Th O O O Th O O Th O O O O", "tags": "110101100111101110000000111110101111000111001001001010011001101110010001122221121222121211112112111212122211222112112211121112211222222211112212111111111111111111111111111111111111", "positions_angstrom": [[0.8, 3.761, 10.908], [0.991, 5.36, 10.679], [9.562, 9.841, 6.293], [10.274, 8.542, 11.554], [8.583, 8.67, 5.685], [9.194, 6.247, 12.5], [10.336, 3.874, 18.548], [3.155, 3.699, 7.848], [9.185, 4.072, 5.588], [2.286, 6.304, 10.475], [3.899, 9.004, 9.95], [9.765, 3.334, 11.104], [7.686, 8.637, 9.415], [2.905, 9.26, 7.58], [2.934, 6.738, 11.928], [6.204, 3.382, 10.167], [2.511, 8.972, 9.143], [1.441, 1.63, 7.283], [7.373, 2.01, 5.767], [2.531, 6.176, 7.298], [7.741, 3.559, 6.219], [5.068, 5.57, 7.578], [2.299, 7.861, 5.357], [6.284, 1.317, 8.039], [6.036, 3.819, 11.748], [1.42, 2.948, 9.627], [9.13, 9.409, 9.415], [7.28, 4.518, 12.475], [5.561, 2.554, 12.72], [8.574, 0.166, 7.31], [5.333, 2.314, 14.396], [7.752, 3.458, 7.874], [8.825, 7.703, 11.892], [7.016, 2.493, 9.011], [8.311, 5.277, 13.495], [9.053, 1.864, 11.247], [7.122, 0.737, 6.782], [2.515, 6.272, 5.68], [0.587, 4.054, 7.303], [4.76, 4.816, 11.839], [5.005, 9.824, 12.225], [3.464, 5.529, 9.695], [2.121, 0.061, 5.379], [1.067, 1.28, 5.714], [5.027, 9.993, 10.604], [4.037, 5.784, 5.203], [10.129, 0.573, 5.38], [1.308, 9.934, 9.669], [3.575, 5.255, 8.132], [0.416, 9.106, 6.804], [2.339, 3.693, 19.066], [7.108, 8.424, 6.384], [0.671, 2.337, 15.279], [5.492, 5.781, 6.017], [1.964, 9.177, 6.254], [4.467, 0.995, 10.403], [6.047, 0.927, 14.845], [1.657, 3.068, 8.02], [7.347, 8.009, 7.943], [4.105, 5.921, 12.841], [6.465, 9.569, 9.946], [6.373, 9.893, 6.224], [8.001, 8.573, 12.944], [1.641, 3.372, 12.239], [10.364, 9.757, 10.398], [0.985, 2.749, 5.005], [1.237, 5.369, 5.132], [8.074, 1.726, 9.96], [6.233, 7.219, 5.751], [6.572, 4.59, 5.691], [0.334, 4.105, 5.702], [8.448, 1.654, 12.709], [7.493, 1.632, 22.31], [2.344, 8.161, 24.174], [0.581, 3.228, 25.989], [4.093, 7.048, 24.461], [5.839, 5.641, 23.975], [7.86, 4.472, 21.628], [4.259, 9.492, 21.8], [7.597, 0.421, 25.926], [4.012, 2.855, 20.198], [4.089, 3.232, 25.988], [0.588, 0.419, 25.932], [4.087, 1.797, 24.463], [2.066, 9.296, 20.462], [0.593, 7.045, 24.468], [9.407, 5.814, 21.761], [7.585, 3.23, 25.985], [0.591, 6.81, 22.386], [7.377, 2.99, 18.567], [3.464, 8.873, 14.886], [5.614, 4.13, 20.611], [9.335, 4.38, 25.562], [5.827, 3.541, 15.312], [6.021, 5.75, 21.801], [2.331, 0.384, 23.977], [9.204, 0.438, 21.766], [0.604, 1.151, 22.247], [7.323, 2.894, 20.534], [2.335, 4.38, 25.562], [2.472, 0.267, 21.835], [5.837, 2.912, 24.167], [0.694, 9.544, 18.849], [4.085, 5.671, 25.929], [0.583, 1.794, 24.46], [4.099, 8.48, 25.989], [5.815, 0.274, 21.898], [9.801, 9.641, 20.369], [5.838, 4.381, 25.556], [7.593, 8.48, 25.987], [5.844, 8.164, 24.166], [3.882, 8.012, 20.443], [7.658, 6.884, 22.354], [9.336, 5.64, 23.982], [2.216, 5.562, 21.87], [10.406, 5.711, 16.513], [9.346, 9.633, 25.558], [9.346, 8.162, 24.174], [0.468, 4.383, 21.299], [2.268, 4.216, 16.391], [5.671, 8.094, 16.133], [0.598, 8.477, 25.995], [7.463, 9.688, 21.498], [3.782, 8.65, 16.973], [0.652, 2.811, 20.025], [7.588, 1.796, 24.456], [5.846, 9.63, 25.558], [5.753, 1.486, 20.255], [4.065, 6.658, 22.273], [5.84, 0.388, 23.975], [7.584, 5.673, 25.934], [7.593, 7.047, 24.462], [4.09, 0.421, 25.931], [2.334, 2.908, 24.177], [9.342, 0.387, 23.971], [2.329, 5.636, 23.979], [4.527, 8.815, 18.816], [3.703, 2.09, 14.412], [3.219, 3.96, 21.642], [5.822, 7.137, 20.392], [0.587, 5.669, 25.939], [2.344, 9.63, 25.563], [4.104, 1.517, 22.313], [9.335, 2.915, 24.169], [8.242, 1.988, 16.294], [1.691, 5.686, 18.024], [0.917, 0.922, 18.236], [2.539, 6.488, 20.075], [7.139, 5.65, 17.276], [1.827, 8.631, 13.546], [9.263, 4.218, 14.284], [7.678, 6.222, 14.665], [1.982, 0.071, 12.548], [3.33, 5.235, 14.068], [9.226, 6.648, 20.006], [9.42, 7.879, 15.709], [9.322, 1.012, 14.702], [7.828, 8.328, 19.59], [9.261, 1.986, 20.449], [0.681, 6.9, 14.35], [1.09, 4.566, 14.542], [6.226, 1.202, 17.472], [3.243, 1.66, 12.135], [1.847, 7.543, 9.568], [8.692, 4.121, 17.004], [7.975, 7.47, 10.512], [7.152, 10.11, 18.508], [9.632, 8.602, 17.84], [2.533, 1.988, 16.918], [4.438, 2.552, 18.142], [0.202, 9.577, 14.833], [1.848, 8.338, 17.684], [5.452, 5.803, 15.863], [3.672, 6.496, 17.078], [8.055, 9.63, 15.389], [6.072, 9.099, 14.127], [2.378, 1.568, 20.348], [10.172, 0.704, 11.067], [5.191, 6.898, 13.507], [3.956, 0.228, 16.896]]}, "structure_after_r2SCAN": {"cell_angstrom": [10.5, 10.5, 31.0], "elements": "Si O Si O O O O O O Si O O Si O O O Si O O O Si O O O Si O O O O O Si O Si Si Si Si Si Si O O O O O Si Si O O O Si O O Si O Si Si O O Si O Si O O O O Si O O O O O Si O O O O Hf O O O O Hf O O Hf O Hf Hf O O O O O Hf O Hf O Hf O Hf Hf Hf O Hf O Hf O Hf O Hf O O Hf O O Hf O Hf O O O O O O Hf Hf Hf Hf O O O O Hf O O O O O O O O O Hf O O O Th O O O Th O O O O O Th Th Th O O Th Th Th O Th O O O Th O O O Th O O Th O O O O", "tags": "110101100111101110000000111110101111000111001001001010011001101110010001122221121222121211112112111212122211222112112211121112211222222211112212111111111111111111111111111111111111", "positions_angstrom": [[0.803, 3.727, 10.884], [0.98, 5.326, 10.627], [9.562, 9.841, 6.293], [10.321, 8.486, 11.461], [8.583, 8.67, 5.685], [9.248, 6.207, 12.398], [10.438, 3.589, 18.337], [3.155, 3.699, 7.848], [9.185, 4.072, 5.588], [2.273, 6.274, 10.446], [3.906, 8.944, 9.95], [9.772, 3.302, 11.086], [7.703, 8.618, 9.407], [2.905, 9.26, 7.58], [2.946, 6.682, 11.888], [6.174, 3.371, 10.089], [2.522, 8.946, 9.138], [1.441, 1.63, 7.283], [7.373, 2.01, 5.767], [2.531, 6.176, 7.298], [7.741, 3.559, 6.219], [5.068, 5.57, 7.578], [2.299, 7.861, 5.357], [6.284, 1.317, 8.039], [6.052, 3.782, 11.669], [1.417, 2.908, 9.611], [9.131, 9.415, 9.389], [7.312, 4.491, 12.34], [5.638, 2.49, 12.618], [8.574, 0.166, 7.31], [5.453, 2.251, 14.293], [7.752, 3.458, 7.874], [8.87, 7.655, 11.79], [7.02, 2.48, 8.994], [8.367, 5.202, 13.36], [9.051, 1.828, 11.226], [7.122, 0.737, 6.782], [2.515, 6.272, 5.68], [0.587, 4.054, 7.303], [4.754, 4.742, 11.782], [4.946, 9.908, 12.183], [3.468, 5.514, 9.689], [2.121, 0.061, 5.379], [1.067, 1.28, 5.714], [5.028, 9.982, 10.555], [4.037, 5.784, 5.203], [10.129, 0.573, 5.38], [1.321, 9.923, 9.626], [3.575, 5.255, 8.132], [0.416, 9.106, 6.804], [2.415, 3.438, 18.867], [7.108, 8.424, 6.384], [0.752, 2.19, 15.132], [5.492, 5.781, 6.017], [1.964, 9.177, 6.254], [4.454, 0.964, 10.263], [6.125, 0.848, 14.73], [1.657, 3.068, 8.02], [7.347, 8.009, 7.943], [4.154, 5.883, 12.778], [6.477, 9.532, 9.954], [6.373, 9.893, 6.224], [8.035, 8.573, 12.782], [1.685, 3.35, 12.188], [10.38, 9.743, 10.36], [0.985, 2.749, 5.005], [1.237, 5.369, 5.132], [8.08, 1.714, 9.933], [6.233, 7.219, 5.751], [6.572, 4.59, 5.691], [0.334, 4.105, 5.702], [8.433, 1.582, 12.665], [7.558, 1.364, 22.095], [2.426, 7.875, 23.94], [0.663, 2.942, 25.755], [4.175, 6.762, 24.226], [5.921, 5.355, 23.74], [7.947, 4.219, 21.418], [4.338, 9.229, 21.603], [7.679, 0.135, 25.691], [4.09, 2.602, 19.992], [4.171, 2.946, 25.753], [0.67, 0.133, 25.697], [4.169, 1.511, 24.228], [2.142, 9.046, 20.246], [0.675, 6.759, 24.233], [9.502, 5.552, 21.514], [7.667, 2.945, 25.75], [0.668, 6.554, 22.165], [7.418, 2.836, 18.409], [3.546, 8.748, 14.756], [5.676, 3.854, 20.466], [9.418, 4.094, 25.328], [5.996, 3.482, 15.175], [6.108, 5.501, 21.575], [2.414, 0.098, 23.743], [9.279, 0.172, 21.535], [0.69, 0.91, 22.002], [7.399, 2.643, 20.362], [2.417, 4.094, 25.328], [2.56, 0.012, 21.6], [5.919, 2.626, 23.933], [0.759, 9.32, 18.672], [4.168, 5.386, 25.694], [0.665, 1.508, 24.226], [4.181, 8.194, 25.754], [5.898, 0.004, 21.659], [9.886, 9.356, 20.193], [5.92, 4.096, 25.322], [7.675, 8.194, 25.752], [5.926, 7.878, 23.931], [3.986, 7.773, 20.239], [7.746, 6.633, 22.108], [9.418, 5.354, 23.747], [2.293, 5.304, 21.655], [10.468, 5.54, 16.387], [9.428, 9.347, 25.324], [9.429, 7.876, 23.939], [0.54, 4.138, 21.061], [2.358, 4.063, 16.238], [5.72, 7.986, 16.004], [0.68, 8.191, 25.76], [7.531, 9.43, 21.26], [3.827, 8.511, 16.834], [0.735, 2.528, 19.819], [7.67, 1.51, 24.222], [5.928, 9.344, 25.323], [5.836, 1.224, 20.017], [4.157, 6.394, 22.058], [5.922, 0.102, 23.74], [7.666, 5.387, 25.7], [7.675, 6.761, 24.227], [4.172, 0.135, 25.696], [2.416, 2.622, 23.943], [9.424, 0.101, 23.736], [2.411, 5.35, 23.744], [4.615, 8.684, 18.664], [3.818, 2.052, 14.334], [3.239, 3.679, 21.422], [5.884, 6.848, 20.138], [0.669, 5.383, 25.705], [2.426, 9.344, 25.328], [4.192, 1.258, 22.078], [9.417, 2.629, 23.934], [8.347, 1.819, 16.197], [1.778, 5.485, 17.885], [0.963, 0.686, 18.068], [2.622, 6.27, 19.89], [7.326, 5.68, 17.164], [1.875, 8.546, 13.442], [9.332, 4.146, 14.116], [7.717, 6.148, 14.514], [1.951, 0.042, 12.505], [3.418, 5.22, 14.028], [9.35, 6.353, 19.753], [9.481, 7.656, 15.593], [9.406, 0.817, 14.604], [7.917, 8.047, 19.356], [9.328, 1.726, 20.237], [0.763, 6.769, 14.222], [1.158, 4.453, 14.414], [6.315, 0.962, 17.36], [3.291, 1.575, 12.094], [1.839, 7.52, 9.546], [8.738, 3.955, 16.923], [8.026, 7.394, 10.416], [7.306, 9.882, 18.353], [9.693, 8.349, 17.701], [2.593, 1.834, 16.762], [4.543, 2.36, 17.936], [0.251, 9.408, 14.75], [1.898, 8.143, 17.479], [5.564, 5.727, 15.787], [3.786, 6.342, 17.016], [8.105, 9.482, 15.275], [6.12, 9.037, 14.026], [2.485, 1.288, 20.099], [10.186, 0.682, 11.036], [5.276, 6.873, 13.339], [4.029, 0.066, 16.748]]}, "run_times": ["melt and quench of 2 cells with the learned potential PET-MAD, 64 runs (180 atoms): 2,198 to 5,347 s each on 4 vCPUs (AMD EPYC, Intel Xeon).", "r²SCAN relaxation, 127 runs (180 atoms): 214 to 1,680 s each on 16 vCPUs (AMD EPYC, Intel Xeon).", "HSE06 single point, 4 runs (180 atoms): 546 to 1,137 s each on 16 vCPUs (AMD EPYC, Intel Xeon)."]}